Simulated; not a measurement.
{"formula": "Na2Mn(SeO4)2·2H2O", "space_group": "P2_1/c", "property": "orbital make-up of the electronic states", "method": {"name": "r²SCAN+U (U = 1.7 eV on Mn), with Löwdin's projections of the states", "program": "our DFT code", "known_error": "In our tests on eleven compounds of Cr to Ni, VASP's U, which acts on other orbitals than our DFT code's, gave the d states 1 to 9 points more of the valence edge, in one made the lowest empty state another band's, and moved the d states' centre up by up to 0.4 eV and the anion's p down by up to 0.6 in the five where those were compared, while another choice of orbitals often changes a share by 10 to 60% of itself."}, "notes": ["Our DFT code projects the states on free atoms' orbitals, made orthogonal by Löwdin's method, and our own script averages over energy, so counts and shares are approximate.", "A shell's centre is the mean energy of the middle 80% of its filled states, over all its element's atoms, and its marks are the means around their 10% and 90% points. Its count includes its share of the bonds, so a formally empty shell has one too.", "What a shell has below the lowest energy that is counted, as in the 2s bands of N, O and F, is left out, so its count can be short.", "Energies are from the valence-band top, and states are counted down to −12 eV. A shell may have gaps between its marks, so its centre is a mean and needn't be a level. Weight in a distant band can pull a mark far out, and the centre too.", "The U lowers the filled states of the shell that it acts on and raises the empty ones, so these figures depend on its size.", "The shares of the highest filled and the lowest empty state are means over any states that are degenerate with them. Those within 0.3 eV can differ, since a flatter band nearby can outweigh that state.", "These states are calculated without spin–orbit coupling, which would split Se 4p.", "The remaining notes are on the crystal's structure and ground state.", "In our tests on oxides of divalent Mn or Ni, the gap in r²SCAN with a U was mostly too narrow, by up to 1.8 eV.", "r²SCAN+U can choose the wrong magnetic order, or give one to a crystal that really has none."], "caution": "Some of these results are doubtful; see the notes after them.", "structure": {"cell": {"a": 5.861, "b": 13.244, "c": 5.719, "beta": 106}, "sites": [["Na", "4e", 0.4267, 0.1234, 0.7658], ["Mn", "2a", 0, 0, 0], ["H", "4e", 0.0978, 0.2048, 0.0004], ["H", "4e", 0.3058, 0.154, 0.1915], ["Se", "4e", 0.2283, 0.6186, 0.067], ["O", "4e", 0.0316, 0.1729, 0.4969], ["O", "4e", 0.1883, 0.1411, 0.0346], ["O", "4e", 0.2413, 0.5392, 0.8462], ["O", "4e", 0.2773, 0.5539, 0.3248], ["O", "4e", 0.4458, 0.6995, 0.0855]], "relaxed_in": "r²SCAN+U (U = 1.7 eV on Mn)", "starting_structure": "a measured one from the Crystallography Open Database"}, "values": {"filled_shells": {"Mn 3d": {"electrons_per_atom": 5.1, "centre_eV": -1.98, "lower_mark_eV": -4.7, "upper_mark_eV": -0.1}, "H 1s": {"electrons_per_atom": 0.4, "centre_eV": -7.96, "lower_mark_eV": -8.9, "upper_mark_eV": -5.4}, "Se 4p": {"electrons_per_atom": 1.4, "centre_eV": -6.5, "lower_mark_eV": -7.2, "upper_mark_eV": -4.6}, "O 2p": {"electrons_per_atom": 5.0, "centre_eV": -3.72, "lower_mark_eV": -7.5, "upper_mark_eV": -1.8}}, "shares_within_0.3_eV_of_the_valence_band_top_percent": {"Mn 3d": 58, "O 2p": 37, "Se 4p": 1, "the rest": 5}, "shares_within_0.3_eV_of_the_conduction_band_bottom_percent": {"O 2p": 26, "H 1s": 3, "Mn 3d": 2, "the rest": 69}, "shares_of_the_highest_filled_state_percent": {"Mn 3d": 58, "O 2p": 37, "the rest": 5}, "shares_of_the_lowest_empty_state_percent": {"O 2p": 23, "H 1s": 3, "Mn 3d": 2, "the rest": 72}}, "ground_state": {"method": "r²SCAN+U", "program": "our DFT code", "energy_above_hull_meV_per_atom": 1, "magnetic_order": "antiferromagnetic"}, "notes_on_the_results": {"notes": ["The rest of the states lies in shells that aren't named, such as most elements' outer s, or in no orbital, as between the atoms. At the conduction-band bottom it is so large that the named shells are a poor description. Most metals' empty p shells aren't projected on, so their neighbours' counts and shares take in part of that weight."]}, "run_times": {"this_property": ["Our DFT code, r²SCAN+U single point with density of states (76 atoms, 45 k-points, 250-point k-mesh for the density of states, spin-polarised): 19 min on 16 vCPUs (AMD EPYC)."]}}